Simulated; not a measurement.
{"formula": "K3Pb2US6", "space_group": "C2/m", "property": "electric field gradients and quadrupole couplings", "method": {"name": "r²SCAN+rVV10", "program": "dft", "known_error": "In our tests on 74 crystals, none a known magnet or with a U, 83 quadrupole couplings lay typically 10% from the measured ones, but small ones can be far off, and in four salts with nearly degenerate d orbitals Fe's Mössbauer splittings were mostly 1.6 to 3 times too large."}, "notes": ["The gradients are for atoms at rest. Vzz is the tensor's principal value of largest size. A coupling is the size of eQVzz/h, for the isotope's tabulated quadrupole moment Q (Stone, IAEA, INDC(NDS)-0833, 2021). A site's number counts its element's sites in the structure's order.", "Spin–orbit coupling is left out, which can move the gradients at and beside Pb and U. In our tests it moved some heavy elements' by next to nothing, and Bi's in Bi₂Se₃ by over half.", "We haven't compared a gradient at Pb with measurement, so the known error doesn't cover it.", "The gradients are those of the magnetic state, whose order, uneven filling of the orbitals or slight distortion can give a site a gradient or an asymmetry that the structure's symmetry forbids. Where it makes a site's atoms differ, the largest is given. An NQR line leaves out the hyperfine field of that order, which would split it.", "The remaining notes are on the crystal's structure and ground state.", "A partly filled 5f shell has several states in r²SCAN, and a calculation can end in one that is up to 0.1 eV per atom above the lowest, with another gap and another ranking of the magnetic orders.", "The ground state's moments on uranium are the spins alone, without the orbital moments that spin–orbit coupling brings. The real moments on uranium, and their order, may be quite different, or they may vanish.", "r²SCAN puts the filled 5f levels of uranium too high and the empty ones too low, so the real gap may be much wider than r²SCAN's.", "With spin–orbit coupling a gap in r²SCAN+rVV10 is usually too narrow, so it needn't be nearer the real one than the gap without.", "r²SCAN+rVV10 can choose the wrong magnetic order, or give one to a crystal that really has none."], "caution": "The crystal's structure or ground state is in some doubt; see the notes after the results.", "values": {"sites": {"K1": {"Vzz_1e21_V_per_m2": -2.29, "asymmetry": 0.56, "Vzz_axis": "at 38° to its shortest bond (to S)", "isotope": "39K", "quadrupole_coupling_size_MHz": 3.33, "highest_NQR_line_MHz": 1.75}, "K2": {"Vzz_1e21_V_per_m2": -1.5, "asymmetry": 0.12, "Vzz_axis": "along c", "isotope": "39K", "quadrupole_coupling_size_MHz": 2.19, "highest_NQR_line_MHz": 1.1}, "Pb": {"Vzz_1e21_V_per_m2": -0.45, "asymmetry": 0.67}, "U": {"Vzz_1e21_V_per_m2": null}, "S1": {"Vzz_1e21_V_per_m2": -2.56, "asymmetry": 0.26, "isotope": "33S", "quadrupole_coupling_size_MHz": 4.3, "highest_NQR_line_MHz": 2.17}, "S2": {"Vzz_1e21_V_per_m2": -2.33, "asymmetry": 0.16, "isotope": "33S", "quadrupole_coupling_size_MHz": 3.9, "highest_NQR_line_MHz": 1.96}}}, "structure": {"cell": {"a": 7.284, "b": 12.583, "c": 7.541, "beta": 108.76}, "sites": [["K", "2a", 0, 0, 0], ["K", "4g", 0, 0.3242, 0], ["Pb", "4h", 0, 0.1654, 0.5], ["U", "2d", 0, 0.5, 0.5], ["S", "4i", 0.2715, 0, 0.7108], ["S", "8j", 0.2201, 0.3493, 0.7091]], "relaxed_in": "r²SCAN+rVV10", "starting_structure": "a calculated one from the Alexandria database"}, "ground_state": {"method": "r²SCAN+rVV10", "program": "dft", "energy_above_hull_meV_per_atom": 0, "magnetic_order": "ferromagnetic", "kind_of_order_is_decided_in_this_method": false}, "notes_on_the_results": {"notes": ["In 10²¹ V/m², Vzz comes out as +7.37 (asymmetry 0.07) at U. That isn't given as a value, since the f shell may be partly filled, and this calculation can't be relied on for which of its orbitals are filled.", "The remaining notes are on the crystal's structure and ground state.", "The magnetic order is undecided, since the lowest states are too close to rank with confidence. The spins lie 7.3 Å or more apart and hardly couple, so they would be paramagnetic at all but the lowest temperatures.", "The gap depends on the order: in r²SCAN+rVV10 and on the same k-points, another state, with opposed spins and no net moment, has a gap that is 0.08 eV wider."]}, "run_times": {"this_property": ["r²SCAN+rVV10 single point with electric field gradients (12 atoms, 180 k-points, spin-polarised): 30 s on 16 vCPUs (AMD EPYC)."]}}